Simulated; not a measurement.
{"formula": "LaCuOTe", "space_group": "P4/nmm", "property": "the gap in a hybrid whose share of exact exchange follows the crystal's screening", "method": {"name": "a dielectric-dependent hybrid, starting from the crystal as relaxed in r²SCAN", "program": "dft", "run_in": "DD-r²SCANH with spin–orbit coupling", "in_general": "DD-r²SCANH is r²SCAN with a share 1/ε∞ of exact exchange at every range. Elements beyond Ni bring spin–orbit coupling, except beside some lanthanides. Zero-point motion, narrowing wide gaps by up to 1 eV, is omitted. Allowing for both, over 39 solids (Riemelmoser et al., 2026, Nat. Commun. 17, 8323) its mean error was 0.1 eV for gaps under 4.5 eV and 0.4 above. HSE06 rivals it only below 2 eV. The DFT code gives the permittivity and the levels, and our own scripts find the band edges among them.", "caveats": ["This hybrid has no fitted number, but its authors chose r²SCAN as its base by agreement with measured band gaps, and this crystal may have been among those compared."]}, "notes": ["The DFT code calculated the crystal as relaxed in r²SCAN, with no atom moved, in the dielectric-dependent hybrid DD-r²SCANH, which here is r²SCAN with 12.5% exact exchange at every range."], "structure": {"origin_choice": 2, "cell": {"a": 4.178, "c": 9.376}, "sites": [["La", "2c", 0.25, 0.25, 0.3737], ["Cu", "2a", 0.75, 0.25, 0], ["O", "2b", 0.75, 0.25, 0.5], ["Te", "2c", 0.25, 0.25, 0.8266]], "relaxed_in": "r²SCAN", "starting_structure": "a calculated one from the Materials Project"}, "values": {"band_gap_by_DD-r²SCANH_in_eV": 2.12, "excess_of_the_least_direct_gap_over_the_band_gap_by_DD-r²SCANH_in_eV": 0, "electronic_permittivity_by_r²SCAN": 8.0}, "notes_on_the_results": {"notes": ["That share is the inverse of the electronic permittivity, which by perturbation theory in r²SCAN is 8.00, the mean of the principal values 7.22, 8.39 and 8.39.", "Band gap in DD-r²SCANH, with spin–orbit coupling: 2.12 eV, direct, at Γ. Without the coupling the band gap is 2.32 eV."]}, "run_times": {"this_calculation": ["r²SCAN DFPT permittivity and Born charges with their ground state (8 atoms, 128 k-points, 432-point k-mesh for the density and further k-points of its own for the field's response): 49 s on 16 vCPUs (AMD EPYC).", "r²SCAN-based global hybrid single point with band energies (8 atoms, 147 k-points, bands at 3 k-points): 86 s on 16 vCPUs (AMD EPYC).", "r²SCAN-based global hybrid+SOC single point (8 atoms, 147 k-points): 3.6 min on 16 vCPUs (AMD EPYC).", "Together these used 94 vCPU-minutes."]}}